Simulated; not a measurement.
{"formula": "CoCuGa2", "space_group": "P4/mmm", "property": "relaxed structure and formation energy", "method": {"name": "r²SCAN", "program": "dft", "known_error": "On magnetic metals in our tests, it missed measured formation enthalpies by 0.08 eV per atom and volumes by 2% on average. Its competing phases and elements may have used any of our builds. Put on one zero, their energies agreed within 0.13 meV per atom in nine of ten, but about one magnetic run in fifty ended in another state."}, "notes": ["A learned potential took the relaxation's first steps, and DFT finished it. No distortion of lower symmetry was looked for, except any that an order of spins or orbitals brings, so the crystal may be unstable against one.", "The hull is built from a list of measured and predicted phases of these elements, in the same method. Most of those were relaxed by a learned potential and then loosely by DFT, which in a few left the potential's cell as it was.", "In our tests the cohesive energies of 22 transition metals missed by 0.4 eV per atom on average, and a compound carries its elements' errors in proportion.", "The states at the Fermi level are averaged over about 0.1 eV.", "The formation energy is relative to ferromagnetic fcc Co (lower in r²SCAN than its usual form), fcc Cu and α-Ga.", "Our list of phases has no other structure of this formula, so none was compared.", "r²SCAN puts the magnetic metals Cr, Fe and Co too low in energy beside many of their compounds, so one that has been made can seem unstable, most of all where that element is among its competing phases. In our tests, the formation energies of CoSb, Co₂P, Zr₂Co, HfCo₂, FeGe, FeSi and Cr₃Si lay about 0.1 to 0.2 eV per atom above measured ones, but those of Pt's alloys with Cr or Fe (CrPt₃, FePt, FePt₃ and Fe₃Pt) lay about as far below.", "r²SCAN can give a metal moments that are too large, or that the real one lacks, and can choose the wrong order."], "values": {"formation_energy_eV_per_atom": -0.096, "energy_above_hull_meV_per_atom": 78, "cohesive_energy_eV_per_atom": 3.67, "band_gap_eV": 0.0, "states_at_fermi_level_per_eV_per_atom": 0.24, "unenhanced_sommerfeld_coefficient_mJ_per_K2_per_mol_of_atoms": 0.56, "density_g_per_cm3": 8.73, "volume_Å3_per_atom": 12.45, "magnetic_order": "antiferromagnetic", "kind_of_order_is_decided_in_this_method": true, "net_moment_μB_per_formula_unit": 0.0, "dimensions_of_bonding": 3, "is_polar": false, "nearest_neighbours_Å": {"Co–Ga": 2.49, "Cu–Ga": 2.57}, "neighbours": {"Co": "8 Ga at 2.49 Å and 2 Cu at 2.84 Å", "Cu": "8 Ga at 2.57 Å, 2 Co at 2.84 Å and 4 Cu at 2.96 Å", "Ga": "4 Co at 2.49 Å, 4 Cu at 2.57 Å and 6 Ga (1 at 2.69, 4 at 2.96 and 1 at 2.99 Å)"}, "shortest_distances_of_other_pairs_Å": {"Co–Co": 2.96}, "lowest_mixture_of_other_formulas": [{"formula": "CoCuGa3", "space_group": "P3m1", "share_of_atoms": 0.446, "formation_energy_eV_per_atom": -0.192, "structure_is_from": "our own calculations"}, {"formula": "CoGa", "space_group": "Pm-3m", "share_of_atoms": 0.321, "formation_energy_eV_per_atom": -0.189, "structure_is_from": "the Materials Project"}, {"formula": "Cu9Ga4", "space_group": "P-43m", "share_of_atoms": 0.232, "formation_energy_eV_per_atom": -0.118, "structure_is_from": "the Materials Project"}], "energy_above_that_mixture_meV_per_atom": 78}, "structure": {"cell": {"a": 2.962, "c": 5.676}, "sites": [["Co", "1a", 0, 0, 0], ["Cu", "1b", 0, 0, 0.5], ["Ga", "2h", 0.5, 0.5, 0.2366]], "relaxed_in": "r²SCAN", "before_relaxation": {"source": "a calculated one from the Alexandria database", "space_group": "P4/mmm", "cell": {"a": 2.926, "c": 6.047}, "sites": [["Co", "1a", 0, 0, 0], ["Cu", "1b", 0, 0, 0.5], ["Ga", "2h", 0.5, 0.5, 0.2343]]}}, "run_times": {"relaxation_and_ground_state": ["The learned potential PET-OMat, first guess at the structure, which DFT may not use (4 atoms): 8 s on 4 vCPUs (AMD EPYC).", "r²SCAN single point, 11 runs: from 7 s (4 atoms, 192 k-points, spin-polarised) to 32 s (16 atoms, 242 k-points, spin-polarised, light settings) on 4 vCPUs (Intel Xeon), summing to 3.2 min.", "r²SCAN single point, 2 runs (spin-polarised): 14 s (16 atoms, 250 k-points, light settings) and 26 s (8 atoms, 2,048 k-points) on 16 vCPUs.", "r²SCAN relaxation, 2 runs (4 atoms, spin-polarised): 22 s (810 k-points, 4 steps) and 36 s (726 k-points, 15 steps) on 4 vCPUs (Intel Xeon).", "r²SCAN relaxation, 2 runs (spin-polarised, 5 steps): 10 s (8 atoms, 392 k-points) and 21 s (4 atoms, 4,096 k-points) on 16 vCPUs.", "r²SCAN single point (8 atoms, 490 k-points, spin-polarised, light settings): 37 s on 4 vCPUs (Intel Xeon).", "r²SCAN relaxation, 3 runs (8 atoms, 400 k-points, spin-polarised): from 22 s (2 steps) to 77 s (10 steps) on 16 vCPUs, summing to 2.6 min.", "r²SCAN single point with band energies (8 atoms, 2,048 k-points, bands at 207 k-points, spin-polarised): 39 s on 16 vCPUs (Intel Xeon).", "Together these used 91 vCPU-minutes."]}}